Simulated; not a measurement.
{"material": "amorphous Ta₃₉Ti₃₃Zr₂₈ oxide", "nominal_atomic_percent": {"O": 68.7, "Ta": 12.21, "Ti": 10.33, "Zr": 8.76}, "how_its_cells_were_made": "The learned potential PET-MAD-S 1.6 cooled 6 melts of about 98 atoms (starting temperature 4100 to 4400 K) at 90 to 98 K/ps, with its pressure corrected to DFT's, to 45% of their starting temperature, and then to 300 K in a few ps. VASP, in r²SCAN+rVV10 without spin, then relaxed each glass's atoms and volume at 0 K. Springs kept the hot anions from pairing. So fast a quench leaves more disorder than a real glass has, and the composition may really crystallise or unmix.", "cell": "Number 3 of 6. One cell's values scatter about the glass's.", "atoms_in_the_cell": {"O": 68, "Ta": 12, "Ti": 11, "Zr": 8}, "structure": {"method": "A learned potential's quench, last relaxed in r²SCAN+rVV10 by our DFT code.", "cubic_cell_side_angstrom": 10.835, "positions_angstrom": {"O": [[6.8, 0.81, 4.39], [2.45, 1.63, 2.51], [2.82, 6.7, 9.23], [4.0, 0.35, 4.96], [3.89, 1.73, 10.44], [0.71, 5.73, 10.34], [3.38, 3.97, 8.47], [8.06, 8.47, 8.08], [0.69, 0.61, 4.81], [2.65, 4.78, 1.05], [9.79, 4.03, 8.9], [10.5, 8.84, 7.91], [9.7, 8.87, 1.53], [9.41, 9.32, 5.72], [5.95, 9.12, 2.37], [5.52, 7.75, 9.59], [4.75, 10.11, 7.77], [4.12, 7.49, 6.95], [8.81, 6.88, 2.3], [4.57, 2.04, 7.72], [7.47, 0.04, 6.68], [2.3, 2.51, 4.91], [0.5, 3.2, 1.53], [6.38, 5.68, 1.62], [9.49, 2.08, 3.71], [9.52, 5.06, 0.9], [7.27, 8.23, 0.5], [3.83, 8.28, 4.43], [3.99, 7.29, 1.33], [5.28, 5.36, 5.67], [10.13, 6.58, 5.18], [5.84, 9.53, 5.3], [7.3, 3.04, 2.37], [2.28, 9.05, 8.64], [10.83, 0.29, 2.27], [8.48, 1.71, 8.52], [4.32, 9.7, 10.74], [0.84, 8.85, 3.68], [0.51, 4.33, 4.11], [0.89, 6.66, 2.1], [3.14, 9.6, 2.45], [8.65, 10.24, 3.41], [0.39, 3.46, 6.58], [10.29, 1.13, 7.04], [8.16, 3.53, 6.35], [0.8, 8.46, 0.14], [1.52, 3.3, 9.82], [7.4, 5.7, 9.72], [7.25, 10.63, 9.44], [6.64, 2.78, 10.28], [4.57, 3.49, 2.9], [9.52, 7.35, 10.01], [1.88, 6.82, 4.95], [7.69, 5.2, 4.33], [4.79, 0.73, 2.59], [5.01, 2.65, 5.42], [8.15, 6.34, 6.87], [2.86, 4.94, 6.17], [7.71, 0.54, 1.31], [7.58, 8.16, 4.11], [9.42, 2.34, 0.04], [9.7, 10.72, 10.04], [5.99, 4.38, 7.77], [4.65, 4.97, 10.45], [2.09, 1.17, 7.7], [3.7, 6.02, 3.52], [0.27, 6.39, 7.41], [1.61, 0.23, 0.08]], "Ta": [[4.7, 9.79, 3.71], [4.06, 8.54, 8.48], [9.49, 2.92, 7.47], [2.61, 5.01, 10.05], [4.41, 3.88, 6.75], [10.28, 6.97, 0.99], [7.9, 1.43, 3.0], [3.87, 2.04, 3.79], [0.74, 5.45, 5.57], [0.03, 10.22, 0.57], [10.61, 3.77, 10.74], [7.82, 1.29, 10.36]], "Ti": [[7.7, 9.79, 5.02], [7.94, 8.58, 2.39], [9.62, 7.53, 6.72], [3.77, 6.53, 5.37], [6.18, 4.43, 9.62], [3.06, 2.14, 8.94], [10.59, 10.13, 3.96], [7.68, 7.53, 9.62], [5.29, 8.35, 0.58], [1.12, 1.68, 6.31], [7.22, 5.12, 6.02]], "Zr": [[4.45, 5.2, 1.86], [0.87, 7.63, 9.02], [3.39, 0.36, 1.0], [2.42, 7.67, 2.92], [0.67, 2.41, 3.3], [8.93, 10.37, 8.03], [5.49, 0.57, 6.44], [7.96, 4.96, 2.4]]}}, "density": {"method": "The volume that VASP's r²SCAN+rVV10 gave after the learned potential's quench.", "known_error": "It was 4% from the measured density (root mean square) in 45 oxide glasses and dense films.", "g_per_cm3": 5.89}, "thermal_conductivity": {"method": "Calculated by the harmonic theory of Allen and Feldman, in r²SCAN+rVV10 without spin, by our plane-wave PAW DFT code. That relaxed the cell's atoms again at its volume, to 0.003 eV/Å, and found its force constants by perturbation theory, at 500 eV and Γ. They were interpolated to 4×4×4 wavevectors, with the long-ranged forces of the Born charges. A mode's diffusivity sums its couplings to the others by the heat flux, and we gave that sum's delta function a Gaussian's standard deviation of 1.2 meV, which is four spacings of the lower half of the modes. The modes have Bose–Einstein statistics, and the structure is frozen at every temperature. Anharmonicity, the long free paths of sound waves, any electrons' heat and a film's interfaces are left out.", "known_error": "It usually reads low, and it failed its check on films. For about 55 bulk oxide glasses at room temperature, it gave a median 0.8 of the measured value, and 0.65 to 1.1 for eight in ten. About a quarter of those were measured as diffusivities, which we multiplied by our own heat capacities. For 19 oxide and nitride films the median was 0.8 too, but that range was 0.5 to 1.6, and it predicted the changes between one laboratory's films no better than assuming none. In–Zn and In–Ga–Zn oxides read 0.45 to 0.75, and no oxide of Hf or Zr could be checked. Other temperatures are nearly unchecked, and the cold values can be much lower still, as Si₃N₄'s was at 100 K.", "at_300_k_w_per_m_k": 0.835, "along_x_y_and_z_at_300_k_w_per_m_k": [0.791, 0.819, 0.894], "by_temperature_w_per_m_k": {"100 K": 0.416, "150 K": 0.573, "200 K": 0.687, "250 K": 0.772, "300 K": 0.835, "400 K": 0.916, "500 K": 0.964, "600 K": 0.993}}, "dielectric_response": {"method": "Perturbation theory in r²SCAN+rVV10 by our DFT code, on a shifted 2×2×2 mesh, with the ions' part from the harmonic modes at Γ. One soft mode can dominate that part in a cell.", "known_error": "These weren't themselves checked against measurements. In 356 oxide cells both constants were a median 2% above those of a method in VASP, whose static constant erred by about 25% against measured oxides. That one was 1.6 to 1.8 times too high for five of nine films with much La or Zr, and only 0.4 to 0.6 of the four highest measured constants, those of Nb₂O₅, SrTa₂O₆, LaLuO₃ and a bismuth borate.", "electronic_dielectric_constant": 4.66, "static_dielectric_constant": 19.9, "mean_born_charges_e": {"O": -2.51, "Ta": 5.92, "Ti": 4.95, "Zr": 5.64}}, "run_times": ["r²SCAN+rVV10 relaxation, perturbation theory with a field and Allen–Feldman sums in our DFT code (99 atoms): 516 s on 16 vCPUs (AMD EPYC)."]}